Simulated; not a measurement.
{"material": "amorphous Al₀.₉Si₀.₁O₀.₃₄N₀.₈ on GaN", "family": "amorphous insulators on GaN and silicon carbide", "design": {"channel": "GaN", "host": "Al", "guest": "Si", "share": 0.1, "nitrogen": 0.7}, "what": "one cell of amorphous Al₀.₉Si₀.₁O₀.₃₄N₀.₈", "formula": "Al55N49O21Si6", "method": "Quenched from the melt with the learned potential PET-MAD, which also gave the vibrations, and relaxed with its cell in r²SCAN (our DFT code). The gap with vibrations is from one snapshot, so its difference from the gap at rest is noisy. A gap is at Γ. It passes over one filled level for every 20 anions, and up to as many empty ones that are spread over fewer than ten atoms. Our DFT code is version 0.2.0, and VASP is version 6.6.1, in our patched build r10. PET-MAD gives forces in two ways, as the gradient of its energy and by a quicker direct prediction, which needn't agree with it. This cell was quenched with the gradient, and the glasses in the method's own check against measurements with the direct forces. The optical permittivity is from r²SCAN in VASP.", "check_against_measurements": {"summary": "Barriers for holes were compared with 18 photoemission values from three groups, mostly of simple oxides on GaN. A change of insulator within one group's values was 0.63 eV off, against 1.03 eV for predicting no change, but among the metal oxides alone it was hardly better than predicting no change. Barriers for electrons failed the same check (1.6 eV off, no better than no change), and oxynitrides, the interface's own dipole and the other properties are unchecked.", "properties": {"barrier for holes": {"bar": "missed, with an error in a change of 0.63 eV, where 0.5 was allowed and predicting no change gives 1.03", "least_change_taken_as_resolved": "0.65 eV"}}, "failed": {"barrier for electrons": "an error in a change of 1.63 eV, against a bar of 0.50 and 1.60 for predicting no change"}}, "known_limit": "Against 12 measured cases on GaN and SiC, ten of this method's conduction edges were within about 0.8 eV, as often high as low. MgO's was about 3 eV too low, and that of an oxide of Al and Ti 1.5 eV too high. So a change in the barrier for electrons between insulators was no better than predicting none.", "caveats": ["By our own rule, a cell is partly crystallised if its cations' strongest Bragg peak is over half a perfect crystal's. Glassy ones have 0.15 to 0.4 of it, and some lie between.", "The hybrid's gaps of these glasses can miss those of real films by about 2 eV either way. Silica's is 9.9 eV against a measured 8.9 (Afanas'ev and Stesmans, 2000), and MgO's barriers on GaN are 2.3 eV for holes and 0.1 for electrons, against a measured 1.2 and 2.8 (Supardan and colleagues, 2019)."], "quench_ps": 13.8, "partly_crystallised": false, "density_g_cm3": 2.994, "optical_permittivity_zz": 3.811, "gap_ev": {"r2scan": 3.115, "hse06": 3.901, "dielectric_dependent_pbe0": 4.736, "dielectric_dependent_pbe0_with_vibrations": 4.664}, "cations": {"Al": {"anions_around": 4.055, "median_bond_angstrom": 1.873}, "Si": {"anions_around": 4.0, "median_bond_angstrom": 1.713}}, "largest_force_left_ev_angstrom": 0.036, "structure_from_learned_potential": {"lattice_angstrom": [[11.406, 0.0, 0.0], [0.0, 11.406, 0.0], [0.0, 0.0, 11.406]], "sites_fractional": [["O", 0.0405, 0.8522, 0.8006], ["N", 0.5626, 0.7225, 0.6736], ["N", 0.0544, 0.9952, 0.0173], ["Al", 0.4265, 0.3624, 0.2381], ["Al", 0.0378, 0.9867, 0.7254], ["Al", 0.4338, 0.8992, 0.3587], ["N", 0.5299, 0.2126, 0.5592], ["N", 0.6999, 0.0811, 0.4778], ["Al", 0.9335, 0.776, 0.4838], ["N", 0.6424, 0.0533, 0.7295], ["Al", 0.2214, 0.6724, 0.1176], ["Al", 0.5455, 0.361, 0.4692], ["N", 0.1475, 0.9958, 0.6137], ["Al", 0.465, 0.0978, 0.1798], ["Al", 0.6574, 0.5189, 0.1315], ["O", 0.3029, 0.7717, 0.6127], ["Al", 0.8591, 0.0351, 0.5151], ["Al", 0.1478, 0.5104, 0.2777], ["O", 0.9089, 0.4325, 0.5365], ["Al", 0.2358, 0.3342, 0.4037], ["Al", 0.5642, 0.7369, 0.8372], ["Al", 0.6676, 0.2644, 0.1979], ["N", 0.4143, 0.1015, 0.8602], ["Al", 0.4087, 0.6262, 0.2801], ["N", 0.0286, 0.6179, 0.206], ["O", 0.8977, 0.0376, 0.6768], ["Al", 0.688, 0.9449, 0.8516], ["O", 0.8841, 0.7741, 0.6362], ["N", 0.2449, 0.3714, 0.2454], ["N", 0.7537, 0.9858, 0.9873], ["N", 0.454, 0.6262, 0.8856], ["N", 0.0964, 0.4014, 0.8642], ["N", 0.2918, 0.2652, 0.7103], ["O", 0.9865, 0.4324, 0.2977], ["N", 0.5468, 0.8656, 0.4702], ["Al", 0.3324, 0.5112, 0.5008], ["N", 0.4905, 0.7685, 0.2668], ["Al", 0.2086, 0.8731, 0.537], ["Al", 0.3785, 0.253, 0.8425], ["Al", 0.3309, 0.7378, 0.9034], ["Si", 0.4996, 0.0184, 0.7604], ["O", 0.0915, 0.786, 0.4763], ["Al", 0.6511, 0.9786, 0.1091], ["Al", 0.3632, 0.2364, 0.5693], ["N", 0.7806, 0.5694, 0.6945], ["O", 0.1401, 0.0796, 0.8136], ["N", 0.9631, 0.6313, 0.8771], ["N", 0.9169, 0.6223, 0.434], ["N", 0.9133, 0.0457, 0.1939], ["Al", 0.1055, 0.5683, 0.9088], ["N", 0.4789, 0.5133, 0.171], ["Al", 0.9029, 0.1575, 0.3013], ["Si", 0.6586, 0.1488, 0.6129], ["N", 0.7918, 0.5162, 0.2285], ["Al", 0.2744, 0.0642, 0.3603], ["Al", 0.5566, 0.1492, 0.4071], ["O", 0.3951, 0.2311, 0.1458], ["O", 0.6519, 0.3663, 0.0776], ["Al", 0.0911, 0.1333, 0.9476], ["N", 0.772, 0.2485, 0.6471], ["N", 0.6368, 0.4576, 0.5569], ["Al", 0.1008, 0.1393, 0.545], ["O", 0.6103, 0.7797, 0.0594], ["N", 0.1707, 0.4813, 0.454], ["Al", 0.0331, 0.5348, 0.5203], ["N", 0.812, 0.3883, 0.8481], ["N", 0.3625, 0.7329, 0.0653], ["O", 0.1856, 0.239, 0.0174], ["Al", 0.4597, 0.8374, 0.6081], ["Al", 0.8932, 0.0504, 0.0256], ["O", 0.9443, 0.3849, 0.0734], ["N", 0.8491, 0.8986, 0.4238], ["Al", 0.5277, 0.583, 0.5887], ["Al", 0.1228, 0.877, 0.9352], ["N", 0.4432, 0.0609, 0.3343], ["Si", 0.0014, 0.7502, 0.1445], ["N", 0.5631, 0.2953, 0.3187], ["Al", 0.2373, 0.2287, 0.1656], ["Al", 0.8887, 0.1865, 0.7531], ["Si", 0.4818, 0.8046, 0.122], ["Al", 0.7836, 0.5439, 0.5253], ["Al", 0.1427, 0.3128, 0.7375], ["Al", 0.2719, 0.013, 0.7504], ["N", 0.0538, 0.8526, 0.2416], ["O", 0.1082, 0.7542, 0.0369], ["N", 0.4745, 0.9568, 0.0987], ["N", 0.3741, 0.3928, 0.9207], ["Al", 0.9866, 0.7126, 0.743], ["N", 0.712, 0.5747, 0.9792], ["N", 0.2774, 0.8931, 0.8847], ["N", 0.9376, 0.1783, 0.9119], ["Al", 0.4096, 0.9659, 0.9504], ["Al", 0.8598, 0.8995, 0.2485], ["O", 0.6982, 0.6777, 0.4889], ["Al", 0.4372, 0.488, 0.8008], ["Al", 0.9079, 0.282, 0.5511], ["O", 0.2123, 0.6616, 0.8302], ["N", 0.2351, 0.1837, 0.4683], ["Si", 0.9161, 0.5729, 0.2925], ["Al", 0.8307, 0.5534, 0.849], ["N", 0.4565, 0.6052, 0.4383], ["Al", 0.3962, 0.544, 0.024], ["N", 0.3838, 0.3661, 0.4623], ["N", 0.2755, 0.8999, 0.3927], ["N", 0.4027, 0.9827, 0.6549], ["O", 0.0866, 0.6211, 0.6459], ["O", 0.5825, 0.4119, 0.8021], ["N", 0.1895, 0.0946, 0.2294], ["N", 0.9549, 0.1537, 0.4537], ["N", 0.5266, 0.8982, 0.8559], ["Al", 0.245, 0.6427, 0.6806], ["Al", 0.168, 0.7872, 0.3347], ["Al", 0.6851, 0.9312, 0.4126], ["N", 0.3718, 0.538, 0.6581], ["Al", 0.2191, 0.3884, 0.9727], ["N", 0.8597, 0.7835, 0.1242], ["N", 0.2469, 0.6505, 0.2763], ["Si", 0.882, 0.3919, 0.1992], ["O", 0.6971, 0.9274, 0.2537], ["O", 0.7256, 0.7831, 0.837], ["N", 0.2202, 0.5362, 0.0339], ["N", 0.8164, 0.2724, 0.2477], ["O", 0.6165, 0.1269, 0.1525], ["Al", 0.7136, 0.4075, 0.7007], ["Al", 0.9447, 0.3432, 0.9275], ["N", 0.0254, 0.2421, 0.6586], ["Al", 0.7538, 0.7327, 0.0119], ["Al", 0.0736, 1.0, 0.1789], ["Al", 0.5704, 0.7182, 0.4081], ["Al", 0.73, 0.7191, 0.6644], ["Al", 0.6772, 0.4168, 0.9324]]}, "structure_after_r2scan": {"lattice_angstrom": [[11.11, -0.025, -0.122], [-0.025, 11.617, -0.002], [-0.122, -0.002, 11.494]], "sites_fractional": [["O", 0.0355, 0.8505, 0.8017], ["N", 0.5647, 0.7238, 0.6739], ["N", 0.0551, 0.998, 0.0173], ["Al", 0.4275, 0.3631, 0.2317], ["Al", 0.0361, 0.9798, 0.7236], ["Al", 0.4349, 0.8997, 0.3579], ["N", 0.5312, 0.2112, 0.5575], ["N", 0.7008, 0.0796, 0.4794], ["Al", 0.9319, 0.7732, 0.4829], ["N", 0.6465, 0.0518, 0.7299], ["Al", 0.2169, 0.6689, 0.1164], ["Al", 0.5467, 0.3582, 0.4702], ["N", 0.1456, 0.9933, 0.6121], ["Al", 0.4612, 0.0961, 0.1805], ["Al", 0.6541, 0.5162, 0.1304], ["O", 0.3033, 0.7728, 0.6129], ["Al", 0.8635, 0.0344, 0.5124], ["Al", 0.1482, 0.5112, 0.2794], ["O", 0.9102, 0.4299, 0.5345], ["Al", 0.2367, 0.3342, 0.4037], ["Al", 0.5652, 0.7385, 0.8359], ["Al", 0.6666, 0.2646, 0.1975], ["N", 0.4135, 0.0999, 0.8581], ["Al", 0.4101, 0.6253, 0.2806], ["N", 0.0253, 0.6216, 0.2062], ["O", 0.8982, 0.0381, 0.6734], ["Al", 0.6912, 0.9421, 0.8557], ["O", 0.8832, 0.7736, 0.6341], ["N", 0.2476, 0.3714, 0.246], ["N", 0.7497, 0.9956, 0.9891], ["N", 0.4531, 0.6284, 0.8841], ["N", 0.0963, 0.4026, 0.862], ["N", 0.2975, 0.2716, 0.7128], ["O", 0.9905, 0.4362, 0.2947], ["N", 0.5494, 0.8642, 0.4714], ["Al", 0.3321, 0.5112, 0.5015], ["N", 0.4896, 0.7686, 0.2687], ["Al", 0.2094, 0.8741, 0.5354], ["Al", 0.386, 0.254, 0.8455], ["Al", 0.329, 0.7392, 0.9041], ["Si", 0.5011, 0.0178, 0.7603], ["O", 0.0924, 0.7834, 0.4737], ["Al", 0.6517, 0.9829, 0.1115], ["Al", 0.3648, 0.241, 0.5724], ["N", 0.7823, 0.5697, 0.6938], ["O", 0.1386, 0.0745, 0.8117], ["N", 0.9636, 0.6311, 0.8771], ["N", 0.9146, 0.6199, 0.4329], ["N", 0.9128, 0.0464, 0.1938], ["Al", 0.1064, 0.5651, 0.9044], ["N", 0.4793, 0.5145, 0.1715], ["Al", 0.9085, 0.1576, 0.2997], ["Si", 0.6607, 0.1463, 0.6139], ["N", 0.7893, 0.5111, 0.228], ["Al", 0.2747, 0.0656, 0.3631], ["Al", 0.5583, 0.1505, 0.4068], ["O", 0.3946, 0.2296, 0.1456], ["O", 0.6489, 0.3647, 0.0767], ["Al", 0.0932, 0.1314, 0.9436], ["N", 0.7736, 0.2484, 0.6482], ["N", 0.6375, 0.4562, 0.5573], ["Al", 0.1036, 0.1391, 0.5489], ["O", 0.6062, 0.778, 0.061], ["N", 0.1706, 0.4814, 0.4505], ["Al", 0.0337, 0.534, 0.5186], ["N", 0.81, 0.3928, 0.8488], ["N", 0.36, 0.7303, 0.0649], ["O", 0.1841, 0.2402, 0.0166], ["Al", 0.4618, 0.8383, 0.6082], ["Al", 0.8922, 0.057, 0.0265], ["O", 0.9464, 0.3843, 0.0726], ["N", 0.852, 0.8988, 0.4233], ["Al", 0.5294, 0.5828, 0.5897], ["Al", 0.1187, 0.8772, 0.9377], ["N", 0.445, 0.0589, 0.3341], ["Si", 0.9978, 0.7521, 0.1457], ["N", 0.5624, 0.2954, 0.3196], ["Al", 0.2342, 0.2305, 0.1659], ["Al", 0.8938, 0.1829, 0.75], ["Si", 0.4796, 0.8042, 0.1243], ["Al", 0.7833, 0.5387, 0.5259], ["Al", 0.1454, 0.3179, 0.737], ["Al", 0.2717, 0.0079, 0.7511], ["N", 0.0521, 0.8549, 0.2414], ["O", 0.1051, 0.758, 0.0401], ["N", 0.472, 0.9555, 0.1003], ["N", 0.3779, 0.3937, 0.9229], ["Al", 0.985, 0.7097, 0.7438], ["N", 0.7097, 0.5712, 0.9819], ["N", 0.2758, 0.8915, 0.8848], ["N", 0.9372, 0.1807, 0.9097], ["Al", 0.4114, 0.9654, 0.9492], ["Al", 0.862, 0.9006, 0.2488], ["O", 0.6983, 0.6739, 0.4918], ["Al", 0.4346, 0.4898, 0.801], ["Al", 0.9084, 0.2813, 0.5508], ["O", 0.2105, 0.6622, 0.8276], ["N", 0.2372, 0.1846, 0.4694], ["Si", 0.9145, 0.5719, 0.2918], ["Al", 0.8273, 0.5549, 0.8506], ["N", 0.4554, 0.6067, 0.4394], ["Al", 0.3969, 0.5493, 0.0234], ["N", 0.3836, 0.3684, 0.4705], ["N", 0.2743, 0.9024, 0.3922], ["N", 0.4023, 0.9799, 0.6545], ["O", 0.0846, 0.6205, 0.6437], ["O", 0.5791, 0.4116, 0.7993], ["N", 0.1885, 0.0986, 0.2311], ["N", 0.9562, 0.1546, 0.4538], ["N", 0.5272, 0.8985, 0.8541], ["Al", 0.2458, 0.6456, 0.6795], ["Al", 0.1683, 0.7863, 0.334], ["Al", 0.6853, 0.9337, 0.4109], ["N", 0.3709, 0.5414, 0.6576], ["Al", 0.2204, 0.3882, 0.9735], ["N", 0.8534, 0.7854, 0.1257], ["N", 0.2463, 0.651, 0.2745], ["Si", 0.8834, 0.3918, 0.1969], ["O", 0.6956, 0.9305, 0.2546], ["O", 0.7277, 0.7821, 0.855], ["N", 0.2194, 0.5359, 0.0312], ["N", 0.8215, 0.2719, 0.245], ["O", 0.6157, 0.1277, 0.1555], ["Al", 0.7151, 0.4063, 0.7022], ["Al", 0.9446, 0.3428, 0.927], ["N", 0.029, 0.2412, 0.6583], ["Al", 0.7484, 0.7283, 0.0137], ["Al", 0.0746, 0.9997, 0.1782], ["Al", 0.5693, 0.7196, 0.4106], ["Al", 0.7309, 0.7138, 0.6525], ["Al", 0.6743, 0.4172, 0.9327]]}, "run_times": ["r²SCAN and HSE06 on the channel's crystal in our DFT code (4 atoms): 11 s on 16 vCPUs (Intel Xeon).", "melt and quench of the insulator on the channel with PET-MAD, 10 runs (325 atoms): 1,555 to 1,961 s each on 16 vCPUs (AMD EPYC).", "r²SCAN relaxation of the stack in our DFT code, 10 runs (415 atoms): 449 to 1,311 s each on 16 vCPUs (Intel Xeon).", "melt, quench and vibrations of the glass with PET-MAD, on its energy's gradient, 6 runs (131 atoms): 4,932 to 5,283 s each on 4 vCPUs (AMD EPYC).", "r²SCAN relaxation of the glass in our DFT code, 6 runs (131 atoms): 84 to 414 s each on 16 vCPUs (AMD EPYC, Intel Xeon).", "levels of the glass in our DFT code, once with HSE06 and twice with dielectric-dependent PBE0, 6 runs (131 atoms): 136 to 345 s each on 16 vCPUs (AMD EPYC, Intel Xeon)."]}